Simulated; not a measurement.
{"series": "on α-cristobalite SiO₂(101) with 4.9 single silanols per nm²: first SiHL₃ binds at O–H and loses L as HL; and in this step H₂O replaces the grafted group's L with OH, releasing HL", "what_changes": "the ligand L", "about": "These values are gathered from the members' own records, and the series may have further members that aren't given here. A pair of members is compared in the methods that have both. The methods disagree on it if two put it in opposite orders, each by more than any stated margin, and it's otherwise too close to tell if one is within that margin. Signs are counted likewise. A percentage is null where the mean size is within the margin. Agreement between methods doesn't show that they're right.", "quantities": [{"quantity": "the barrier from the lowest earlier minimum on the surface to the saddle, in eV", "methods_and_checks": ["Plane-wave PAW DFT on slabs in the DFT code, with no zero-point terms. A learned potential proposed the structures, r²SCAN+rVV10 converged them, and any other method is a single point on those. This sort of step missed our check against measurements. Against 4 measured apparent activation energies, of silanes with silica's OH and of water with Al–CH₃, with zero-point terms added, r²SCAN+rVV10 was off by 0.27 eV on average (31% of their mean size), and too low in 2. On the same structures the error was 0.26 eV (30%) in HSE06-D3(BJ), 0.28 eV (33%) in rev-vdW-DF2, 0.48 eV (56%) in RPBE. Of 5 differences over 0.3 eV between those cases, r²SCAN+rVV10 had the right sign in 3, and was off by 0.45 eV (55%) on average. One reference was measured in supercritical CO₂, and one is our slope through two measured rates. No barrier of a metal precursor, or on a nitride, was checked. As a rough test of energies, one molecule's ligand exchanges in r²SCAN+rVV10 released this share of a whole cycle's measured heat, which includes the film's condensation: 72% for Al₂O₃. RPBE has no dispersion term, so can put a state that dispersion binds, as it does a large adsorbed molecule, far too high. The methods' agreement is therefore also counted without it. A value “on a cluster” is a hybrid's on the slab, corrected to the named method on a cluster that is cut from it, and so isn't independent of that hybrid's."], "members": [{"member": "Cl", "r²SCAN+rVV10": 0.48, "CCSD(T) on a cluster": 0.5, "HSE06-D3(BJ)": 0.54, "rev-vdW-DF2": 0.52, "RPBE": 0.56, "ωB97M-V": 0.44}, {"member": "NMe₂", "note": "Its own record lists a doubt.", "r²SCAN+rVV10": 0.84, "CCSD(T) on a cluster": 0.97, "HSE06-D3(BJ)": 1.0, "rev-vdW-DF2": 0.88, "RPBE": 1.17, "ωB97M-V": 0.92}], "agreement": {"margin": 0.03, "all methods but CCSD(T) on a cluster and RPBE": {"on_each_member's_sign": {"agree": 2, "disagree": 0}, "on_each_pair's_order": {"agree": 1, "disagree": 0}}, "all methods": {"on_each_member's_sign": {"agree": 2, "disagree": 0}, "on_each_pair's_order": {"agree": 1, "disagree": 0}}, "HSE06-D3(BJ) against r²SCAN+rVV10": {"on_each_member's_sign": {"agree": 2, "disagree": 0}, "on_each_pair's_order": {"agree": 1, "disagree": 0}, "mean_difference": 0.11, "mean_absolute_difference_as_percent_of_the_mean_size": 16.7, "mean_absolute_difference_in_changes_between_members_as_percent_of_their_mean_size": 27.8}, "rev-vdW-DF2 against r²SCAN+rVV10": {"on_each_member's_sign": {"agree": 2, "disagree": 0}, "on_each_pair's_order": {"agree": 1, "disagree": 0}, "mean_difference": 0.04, "mean_absolute_difference_as_percent_of_the_mean_size": 6.1, "mean_absolute_difference_in_changes_between_members_as_percent_of_their_mean_size": 0.0}, "ωB97M-V against r²SCAN+rVV10": {"on_each_member's_sign": {"agree": 2, "disagree": 0}, "on_each_pair's_order": {"agree": 1, "disagree": 0}, "mean_difference": 0.02, "mean_absolute_difference_as_percent_of_the_mean_size": 9.1, "mean_absolute_difference_in_changes_between_members_as_percent_of_their_mean_size": 33.3}, "CCSD(T) on a cluster against r²SCAN+rVV10": {"on_each_member's_sign": {"agree": 2, "disagree": 0}, "on_each_pair's_order": {"agree": 1, "disagree": 0}, "mean_difference": 0.075, "mean_absolute_difference_as_percent_of_the_mean_size": 11.4, "mean_absolute_difference_in_changes_between_members_as_percent_of_their_mean_size": 30.6}, "RPBE against r²SCAN+rVV10": {"on_each_member's_sign": {"agree": 2, "disagree": 0}, "on_each_pair's_order": {"agree": 1, "disagree": 0}, "mean_difference": 0.205, "mean_absolute_difference_as_percent_of_the_mean_size": 31.1, "mean_absolute_difference_in_changes_between_members_as_percent_of_their_mean_size": 69.4}}}, {"quantity": "the largest rise on the whole way from the reactants to the products, any desorption included, in eV", "methods_and_checks": ["Plane-wave PAW DFT on slabs in the DFT code, with no zero-point terms. A learned potential proposed the structures, r²SCAN+rVV10 converged them, and any other method is a single point on those. This sort of step missed our check against measurements. Against 4 measured apparent activation energies, of silanes with silica's OH and of water with Al–CH₃, with zero-point terms added, r²SCAN+rVV10 was off by 0.27 eV on average (31% of their mean size), and too low in 2. On the same structures the error was 0.26 eV (30%) in HSE06-D3(BJ), 0.28 eV (33%) in rev-vdW-DF2, 0.48 eV (56%) in RPBE. Of 5 differences over 0.3 eV between those cases, r²SCAN+rVV10 had the right sign in 3, and was off by 0.45 eV (55%) on average. One reference was measured in supercritical CO₂, and one is our slope through two measured rates. No barrier of a metal precursor, or on a nitride, was checked. As a rough test of energies, one molecule's ligand exchanges in r²SCAN+rVV10 released this share of a whole cycle's measured heat, which includes the film's condensation: 72% for Al₂O₃. RPBE has no dispersion term, so can put a state that dispersion binds, as it does a large adsorbed molecule, far too high. The methods' agreement is therefore also counted without it. A value “on a cluster” is a hybrid's on the slab, corrected to the named method on a cluster that is cut from it, and so isn't independent of that hybrid's."], "members": [{"member": "Cl", "r²SCAN+rVV10": 0.48, "CCSD(T) on a cluster": 0.5, "HSE06-D3(BJ)": 0.54, "rev-vdW-DF2": 0.52, "RPBE": 0.56, "ωB97M-V": 0.44}, {"member": "NMe₂", "note": "Its own record lists a doubt.", "r²SCAN+rVV10": 0.84, "CCSD(T) on a cluster": 0.97, "HSE06-D3(BJ)": 1.0, "rev-vdW-DF2": 0.88, "RPBE": 1.17, "ωB97M-V": 0.92}], "agreement": {"margin": 0.03, "all methods but CCSD(T) on a cluster and RPBE": {"on_each_member's_sign": {"agree": 2, "disagree": 0}, "on_each_pair's_order": {"agree": 1, "disagree": 0}}, "all methods": {"on_each_member's_sign": {"agree": 2, "disagree": 0}, "on_each_pair's_order": {"agree": 1, "disagree": 0}}, "HSE06-D3(BJ) against r²SCAN+rVV10": {"on_each_member's_sign": {"agree": 2, "disagree": 0}, "on_each_pair's_order": {"agree": 1, "disagree": 0}, "mean_difference": 0.11, "mean_absolute_difference_as_percent_of_the_mean_size": 16.7, "mean_absolute_difference_in_changes_between_members_as_percent_of_their_mean_size": 27.8}, "rev-vdW-DF2 against r²SCAN+rVV10": {"on_each_member's_sign": {"agree": 2, "disagree": 0}, "on_each_pair's_order": {"agree": 1, "disagree": 0}, "mean_difference": 0.04, "mean_absolute_difference_as_percent_of_the_mean_size": 6.1, "mean_absolute_difference_in_changes_between_members_as_percent_of_their_mean_size": 0.0}, "ωB97M-V against r²SCAN+rVV10": {"on_each_member's_sign": {"agree": 2, "disagree": 0}, "on_each_pair's_order": {"agree": 1, "disagree": 0}, "mean_difference": 0.02, "mean_absolute_difference_as_percent_of_the_mean_size": 9.1, "mean_absolute_difference_in_changes_between_members_as_percent_of_their_mean_size": 33.3}, "CCSD(T) on a cluster against r²SCAN+rVV10": {"on_each_member's_sign": {"agree": 2, "disagree": 0}, "on_each_pair's_order": {"agree": 1, "disagree": 0}, "mean_difference": 0.075, "mean_absolute_difference_as_percent_of_the_mean_size": 11.4, "mean_absolute_difference_in_changes_between_members_as_percent_of_their_mean_size": 30.6}, "RPBE against r²SCAN+rVV10": {"on_each_member's_sign": {"agree": 2, "disagree": 0}, "on_each_pair's_order": {"agree": 1, "disagree": 0}, "mean_difference": 0.205, "mean_absolute_difference_as_percent_of_the_mean_size": 31.1, "mean_absolute_difference_in_changes_between_members_as_percent_of_their_mean_size": 69.4}}}, {"quantity": "the saddle's energy from the gas, in eV", "methods_and_checks": ["Plane-wave PAW DFT on slabs in the DFT code, with no zero-point terms. A learned potential proposed the structures, r²SCAN+rVV10 converged them, and any other method is a single point on those. This sort of step missed our check against measurements. Against 4 measured apparent activation energies, of silanes with silica's OH and of water with Al–CH₃, with zero-point terms added, r²SCAN+rVV10 was off by 0.27 eV on average (31% of their mean size), and too low in 2. On the same structures the error was 0.26 eV (30%) in HSE06-D3(BJ), 0.28 eV (33%) in rev-vdW-DF2, 0.48 eV (56%) in RPBE. Of 5 differences over 0.3 eV between those cases, r²SCAN+rVV10 had the right sign in 3, and was off by 0.45 eV (55%) on average. One reference was measured in supercritical CO₂, and one is our slope through two measured rates. No barrier of a metal precursor, or on a nitride, was checked. As a rough test of energies, one molecule's ligand exchanges in r²SCAN+rVV10 released this share of a whole cycle's measured heat, which includes the film's condensation: 72% for Al₂O₃. RPBE has no dispersion term, so can put a state that dispersion binds, as it does a large adsorbed molecule, far too high. The methods' agreement is therefore also counted without it. A value “on a cluster” is a hybrid's on the slab, corrected to the named method on a cluster that is cut from it, and so isn't independent of that hybrid's."], "members": [{"member": "Cl", "r²SCAN+rVV10": -0.19, "CCSD(T) on a cluster": -0.09, "HSE06-D3(BJ)": -0.12, "rev-vdW-DF2": -0.12, "RPBE": 0.2, "ωB97M-V": -0.15}, {"member": "NMe₂", "note": "Its own record lists a doubt.", "r²SCAN+rVV10": 0.04, "CCSD(T) on a cluster": 0.26, "HSE06-D3(BJ)": 0.26, "rev-vdW-DF2": 0.17, "RPBE": 1.01, "ωB97M-V": 0.22}], "agreement": {"margin": 0.03, "all methods but CCSD(T) on a cluster and RPBE": {"on_each_member's_sign": {"agree": 2, "disagree": 0}, "on_each_pair's_order": {"agree": 1, "disagree": 0}}, "all methods": {"on_each_member's_sign": {"agree": 1, "disagree": 1}, "on_each_pair's_order": {"agree": 1, "disagree": 0}}, "HSE06-D3(BJ) against r²SCAN+rVV10": {"on_each_member's_sign": {"agree": 2, "disagree": 0}, "on_each_pair's_order": {"agree": 1, "disagree": 0}, "mean_difference": 0.145, "mean_absolute_difference_as_percent_of_the_mean_size": 126.1, "mean_absolute_difference_in_changes_between_members_as_percent_of_their_mean_size": 65.2}, "rev-vdW-DF2 against r²SCAN+rVV10": {"on_each_member's_sign": {"agree": 2, "disagree": 0}, "on_each_pair's_order": {"agree": 1, "disagree": 0}, "mean_difference": 0.1, "mean_absolute_difference_as_percent_of_the_mean_size": 87.0, "mean_absolute_difference_in_changes_between_members_as_percent_of_their_mean_size": 26.1}, "ωB97M-V against r²SCAN+rVV10": {"on_each_member's_sign": {"agree": 2, "disagree": 0}, "on_each_pair's_order": {"agree": 1, "disagree": 0}, "mean_difference": 0.11, "mean_absolute_difference_as_percent_of_the_mean_size": 95.7, "mean_absolute_difference_in_changes_between_members_as_percent_of_their_mean_size": 60.9}, "CCSD(T) on a cluster against r²SCAN+rVV10": {"on_each_member's_sign": {"agree": 2, "disagree": 0}, "on_each_pair's_order": {"agree": 1, "disagree": 0}, "mean_difference": 0.16, "mean_absolute_difference_as_percent_of_the_mean_size": 139.1, "mean_absolute_difference_in_changes_between_members_as_percent_of_their_mean_size": 52.2}, "RPBE against r²SCAN+rVV10": {"on_each_member's_sign": {"agree": 1, "disagree": 1}, "on_each_pair's_order": {"agree": 1, "disagree": 0}, "mean_difference": 0.68, "mean_absolute_difference_as_percent_of_the_mean_size": 591.3, "mean_absolute_difference_in_changes_between_members_as_percent_of_their_mean_size": 252.2}}}, {"quantity": "the adsorption energy, in eV", "methods_and_checks": ["Plane-wave PAW DFT on slabs in the DFT code, with no zero-point terms. A learned potential proposed the structures, r²SCAN+rVV10 converged them, and any other method is a single point on those. This sort of step missed our check against measurements. Against 4 measured apparent activation energies, of silanes with silica's OH and of water with Al–CH₃, with zero-point terms added, r²SCAN+rVV10 was off by 0.27 eV on average (31% of their mean size), and too low in 2. On the same structures the error was 0.26 eV (30%) in HSE06-D3(BJ), 0.28 eV (33%) in rev-vdW-DF2, 0.48 eV (56%) in RPBE. Of 5 differences over 0.3 eV between those cases, r²SCAN+rVV10 had the right sign in 3, and was off by 0.45 eV (55%) on average. One reference was measured in supercritical CO₂, and one is our slope through two measured rates. No barrier of a metal precursor, or on a nitride, was checked. As a rough test of energies, one molecule's ligand exchanges in r²SCAN+rVV10 released this share of a whole cycle's measured heat, which includes the film's condensation: 72% for Al₂O₃. RPBE has no dispersion term, so can put a state that dispersion binds, as it does a large adsorbed molecule, far too high. The methods' agreement is therefore also counted without it. A value “on a cluster” is a hybrid's on the slab, corrected to the named method on a cluster that is cut from it, and so isn't independent of that hybrid's."], "members": [{"member": "Cl", "r²SCAN+rVV10": -0.67, "CCSD(T) on a cluster": -0.59, "HSE06-D3(BJ)": -0.67, "rev-vdW-DF2": -0.63, "RPBE": -0.36, "ωB97M-V": -0.59}, {"member": "NMe₂", "note": "Its own record lists a doubt.", "r²SCAN+rVV10": -0.8, "CCSD(T) on a cluster": -0.71, "HSE06-D3(BJ)": -0.74, "rev-vdW-DF2": -0.71, "RPBE": -0.16, "ωB97M-V": -0.7}], "agreement": {"margin": 0.03, "all methods but CCSD(T) on a cluster and RPBE": {"on_each_member's_sign": {"agree": 2, "disagree": 0}, "on_each_pair's_order": {"agree": 1, "disagree": 0}}, "all methods": {"on_each_member's_sign": {"agree": 2, "disagree": 0}, "on_each_pair's_order": {"agree": 0, "disagree": 1}}, "HSE06-D3(BJ) against r²SCAN+rVV10": {"on_each_member's_sign": {"agree": 2, "disagree": 0}, "on_each_pair's_order": {"agree": 1, "disagree": 0}, "mean_difference": 0.03, "mean_absolute_difference_as_percent_of_the_mean_size": 4.1, "mean_absolute_difference_in_changes_between_members_as_percent_of_their_mean_size": 46.2}, "rev-vdW-DF2 against r²SCAN+rVV10": {"on_each_member's_sign": {"agree": 2, "disagree": 0}, "on_each_pair's_order": {"agree": 1, "disagree": 0}, "mean_difference": 0.065, "mean_absolute_difference_as_percent_of_the_mean_size": 8.8, "mean_absolute_difference_in_changes_between_members_as_percent_of_their_mean_size": 38.5}, "ωB97M-V against r²SCAN+rVV10": {"on_each_member's_sign": {"agree": 2, "disagree": 0}, "on_each_pair's_order": {"agree": 1, "disagree": 0}, "mean_difference": 0.09, "mean_absolute_difference_as_percent_of_the_mean_size": 12.2, "mean_absolute_difference_in_changes_between_members_as_percent_of_their_mean_size": 15.4}, "CCSD(T) on a cluster against r²SCAN+rVV10": {"on_each_member's_sign": {"agree": 2, "disagree": 0}, "on_each_pair's_order": {"agree": 1, "disagree": 0}, "mean_difference": 0.085, "mean_absolute_difference_as_percent_of_the_mean_size": 11.6, "mean_absolute_difference_in_changes_between_members_as_percent_of_their_mean_size": 7.7}, "RPBE against r²SCAN+rVV10": {"on_each_member's_sign": {"agree": 2, "disagree": 0}, "on_each_pair's_order": {"agree": 0, "disagree": 1}, "mean_difference": 0.475, "mean_absolute_difference_as_percent_of_the_mean_size": 64.6, "mean_absolute_difference_in_changes_between_members_as_percent_of_their_mean_size": 253.8}}}, {"quantity": "the reaction energy, in eV", "methods_and_checks": ["Plane-wave PAW DFT on slabs in the DFT code, with no zero-point terms. A learned potential proposed the structures, r²SCAN+rVV10 converged them, and any other method is a single point on those. This sort of step missed our check against measurements. Against 4 measured apparent activation energies, of silanes with silica's OH and of water with Al–CH₃, with zero-point terms added, r²SCAN+rVV10 was off by 0.27 eV on average (31% of their mean size), and too low in 2. On the same structures the error was 0.26 eV (30%) in HSE06-D3(BJ), 0.28 eV (33%) in rev-vdW-DF2, 0.48 eV (56%) in RPBE. Of 5 differences over 0.3 eV between those cases, r²SCAN+rVV10 had the right sign in 3, and was off by 0.45 eV (55%) on average. One reference was measured in supercritical CO₂, and one is our slope through two measured rates. No barrier of a metal precursor, or on a nitride, was checked. As a rough test of energies, one molecule's ligand exchanges in r²SCAN+rVV10 released this share of a whole cycle's measured heat, which includes the film's condensation: 72% for Al₂O₃. RPBE has no dispersion term, so can put a state that dispersion binds, as it does a large adsorbed molecule, far too high. The methods' agreement is therefore also counted without it. A value “on a cluster” is a hybrid's on the slab, corrected to the named method on a cluster that is cut from it, and so isn't independent of that hybrid's."], "members": [{"member": "Cl", "r²SCAN+rVV10": -0.41, "CCSD(T) on a cluster": -0.41, "HSE06-D3(BJ)": -0.33, "rev-vdW-DF2": -0.36, "RPBE": -0.21, "ωB97M-V": -0.39}, {"member": "NMe₂", "note": "Its own record lists a doubt.", "r²SCAN+rVV10": -0.52, "HSE06-D3(BJ)": -0.47, "rev-vdW-DF2": -0.42, "RPBE": -0.77, "ωB97M-V": -0.5}], "agreement": {"margin": 0.03, "all methods but CCSD(T) on a cluster and RPBE": {"on_each_member's_sign": {"agree": 2, "disagree": 0}, "on_each_pair's_order": {"agree": 1, "disagree": 0}}, "all methods": {"on_each_member's_sign": {"agree": 2, "disagree": 0}, "on_each_pair's_order": {"agree": 1, "disagree": 0}}, "HSE06-D3(BJ) against r²SCAN+rVV10": {"on_each_member's_sign": {"agree": 2, "disagree": 0}, "on_each_pair's_order": {"agree": 1, "disagree": 0}, "mean_difference": 0.065, "mean_absolute_difference_as_percent_of_the_mean_size": 14.0, "mean_absolute_difference_in_changes_between_members_as_percent_of_their_mean_size": 27.3}, "rev-vdW-DF2 against r²SCAN+rVV10": {"on_each_member's_sign": {"agree": 2, "disagree": 0}, "on_each_pair's_order": {"agree": 1, "disagree": 0}, "mean_difference": 0.075, "mean_absolute_difference_as_percent_of_the_mean_size": 16.1, "mean_absolute_difference_in_changes_between_members_as_percent_of_their_mean_size": 45.5}, "ωB97M-V against r²SCAN+rVV10": {"on_each_member's_sign": {"agree": 2, "disagree": 0}, "on_each_pair's_order": {"agree": 1, "disagree": 0}, "mean_difference": 0.02, "mean_absolute_difference_as_percent_of_the_mean_size": 4.3, "mean_absolute_difference_in_changes_between_members_as_percent_of_their_mean_size": 0.0}, "RPBE against r²SCAN+rVV10": {"on_each_member's_sign": {"agree": 2, "disagree": 0}, "on_each_pair's_order": {"agree": 1, "disagree": 0}, "mean_difference": -0.025, "mean_absolute_difference_as_percent_of_the_mean_size": 48.4, "mean_absolute_difference_in_changes_between_members_as_percent_of_their_mean_size": 409.1}}}]}